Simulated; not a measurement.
{"formula": "HfCuGa5", "space_group": "P4/mmm", "property": "optical response and colour of a metal", "method": {"name": "r²SCAN", "program": "dft", "known_error": "In our tests on 21 metals, its reflectance near 633 nm missed the measured one by 4 percentage points in the median, but by 19 to 28 in copper, TiN and AuAl₂, and in an earlier test by 38 in VN."}, "notes": ["The spectrum is that of independent particles, without local fields or spin–orbit coupling. The free electrons' damping isn't calculated, but taken as 0.1 eV. The transitions between bands are smeared by 0.1 eV, and their lifetimes, which would smooth peaks and dips, are left out.", "A reflectance is a flat surface's at normal incidence, and the colour is that of its mirror reflection in daylight. They and ε are means over polarisations. The film is free-standing and has that mean ε, and the sunlight is AM1.5G. The sphere is far smaller than the wavelength, and a value for a range is a mean over photon energy.", "The lowest plasmon is taken as the first energy at which ε₁ rises through zero with an ε₂ under 2, or under 5 if that zero is sharp. The strongest peak of energy loss can lie far higher. Over 8 eV ε₁ often grazes zero, so the plasmon can be many eV wide, and another zero could have counted. Its energy hasn't been tested against measurement."], "values": {"unscreened_plasma_energy_of_free_electrons_eV": 6.38, "least_unscreened_plasma_energy_over_polarisations_eV": 5.98, "polarisation_of_plasmon_and_onset": "none, as they are those of the mean ε", "lowest_plasmon_eV": 14.52, "interband_onset_eV": null, "reflectance_percent": {"450 nm": 62, "550 nm": 64, "633 nm": 67, "650 nm": 67}, "permittivity_at_633_nm": {"ε1": -11, "ε2": 28}, "interband_ε2": {"0.5 eV": 82, "0.75 eV": 63, "1 eV": 57, "1.25 eV": 38, "1.5 eV": 31, "2 eV": 27, "3 eV": 18, "5 eV": 8.6}, "plasmonic_quality_−ε1/ε2_at_633_nm": 0.39, "colour_CIELAB": {"L*": 84, "a*": 0, "b*": 2, "C*": 2}, "sunlight_absorbed_by_an_opaque_piece_percent": 29, "daylight_through_a_10_nm_film_percent": 16, "width_of_hyperbolic_range_eV": 0.0, "absorption_of_a_small_sphere_in_water_um2_per_um3": {"400 to 700 nm": 11, "700 to 1350 nm": 3.2}, "mean_interband_ε2_from_800_to_2500_nm": 53}, "structure": {"cell": {"a": 4.195, "c": 6.582}, "sites": [["Hf", "1a", 0, 0, 0], ["Cu", "1b", 0, 0, 0.5], ["Ga", "1c", 0.5, 0.5, 0], ["Ga", "4i", 0, 0.5, 0.2968]], "relaxed_in": "r²SCAN", "starting_structure": "a calculated one from the Alexandria database"}, "ground_state": {"method": "r²SCAN", "program": "dft", "energy_above_hull_meV_per_atom": 84, "magnetic_order": "none"}, "notes_on_the_results": {"notes": ["The free electrons' plasma energy is 6.38 eV (6.6 across c and 6.0 along c). With the transitions between bands, the lowest plasmon lies at 14.52 eV, where the mean ε₁ rises through zero and ε₂, with the free electrons' part, is 0.40.", "The mean ε₂ of the transitions between bands is already over 1 at 0.3 eV, the lowest energy that is looked at, so no onset is given. A clear window, in which it stays under 1 just above the plasmon, is looked for only where the plasmon lies under 5 eV.", "At 633 nm, depending on the polarisation, it reflects 66% across c and 69% along c, a contrast of 3 points.", "The absorption of a small sphere of it in water has no strong, clear peak between 0.5 and 5 eV, but rises to 53 μm² per μm³ by 5 eV. The sphere's plasmon needs ε₁ near −3.5 and a small ε₂."]}, "run_times": {"this_property": ["r²SCAN single point with independent-particle optics (7 atoms, 512 k-points, 97 bands, k·p interpolation between the k-points): 1.7 min on 4 vCPUs (Intel Xeon)."]}}